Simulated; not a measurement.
{"material": "Hf0.5Zr0.5O2 with Ca on 3.12% of the cation sites and compensating vacancies on 1.56% of the O sites, stress-free", "wanted": "its permittivity, stiffness and piezoelectric constants", "series": ["Hf0.5Zr0.5O2 with 1 X on cation sites and 1 anion vacancy, in a cell of 32 formula units, stress-free: the element X changes", "Fluorite oxides with 1 Ca on cation sites and 1 anion vacancy, in a cell of 32 formula units, stress-free: the host changes", "Hf0.5Zr0.5O2 with n Ca on cation sites and n anion vacancies, in a cell of 32 formula units, stress-free: the number n changes"], "method": "Plane-wave PAW DFT in our DFT code, at 0 K, in a neutral periodic cell of 32 formula units, Zr16Hf15CaO63, with a smooth cutoff centred at 570 eV (510 in HSE06). Structures were searched with the learned potential PET-MAD, and relaxed on the forces of r²SCAN+rVV10. The cations are in one fixed quasi-random arrangement. Vacancies and guest anions are on the lowest sites that a search of each stress-free phase found. The search for the tetragonal phase leans against forms in which Hf and Zr lose their eighth bond, so such a form can lie lower. The cell's edges are relaxed and its angles held, but for the monoclinic one. Values in r²SCAN, PBEsol, LDA and HSE06 are each relaxed again in that functional, on its own lattice. Gaps are between the last filled and the first empty level on four k-points that include Γ, after a search for lower electronic states. Optical permittivities and Born charges are by perturbation theory, on k-points that our DFT code refines. The ions' harmonic response, the stiffness and the Berry phases are by finite differences on the k-point (¼, ¼, ¼), and in HSE06 on those four points.", "definitions": "Permittivities are relative and at fixed strain, stiffnesses are at fixed field, and piezoelectric constants are the proper ones. All are those of one domain, with no part from moving walls, hopping defects or a change of phase. Axes 1, 2 and 3 are x, y and z, which lie along or near each cell's a, b and c. In the polar phase a is the long axis, and c points along the polarisation as counted from the fluorite structure. The tetragonal phase has a cell like the fluorite's, and its fourfold axis is that of its largest shift, which is usually a. d33f is along c, with the plane across it clamped. A mean is a third of the trace. The effective polar frequency is that at which one vibration with all the Born charges' strength would give the ions' part of the permittivity. The shifts are means along axis 3, for a field or a strain along it, and linearity is tested only there. Coordinations are Hoppe's effective ones.", "known_errors": ["Mean errors of r²SCAN+rVV10 against measurements at room temperature, with marks that were set beforehand: monoclinic and polar fluorites' static permittivity, 17% on 4 values (mark 25%); bulk yttria-stabilised zirconia's static permittivity, 21% on 4 values (mark 20%) and 44% on 1 change with doping, which misses; doped tetragonal and cubic films' static permittivity, 41% on 6 values (mark 25%), which misses; yttria-stabilised zirconia's optical permittivity, 9% on 1 value (mark 10%).", "For HfO2 and its alloys alone, the sizes were off by these amounts: static permittivity −31 to +145% (8 values).", "For ZrO2 and its alloys alone, the sizes were off by these amounts: static permittivity −11 to +27% (6 values); optical permittivity +9% (1 value).", "Laboratories differ by up to about half on these permittivities. Stiffnesses, piezoelectric constants, strained films and uncompensated vacancies weren't checked against measurements.", "Against denser k-meshes, in one or two doped cells, the semilocal permittivities, stiffnesses and e33 moved by 0.2% at most, and the shears' e by under 2%, but the one k-point splits tetragonal HfO2's two equal principal values by up to 6%.", "In 16 polar cells VASP, along our DFT code's patterns of shifts, differed on average by 2.9% in the ions' part of ε33, 3.7% in e33 and 0.6% in C33.", "In 3 doped hafnias, the standard deviation between two or three quasi-random arrangements was 0 to 2% in the monoclinic phase's mean static permittivity, 1 to 5% in the polar one's, 18 to 39% in the tetragonal one's and 7 to 43% in e33.", "In 5 doped zirconias, the standard deviation between two or three quasi-random arrangements was 0 to 1% in the monoclinic phase's mean static permittivity, 1 to 10% in the polar one's, 2 to 7% in the tetragonal one's and 3 to 32% in e33."], "phases": {"polar orthorhombic (Pca2₁)": {"mean_static_permittivity": {"r²SCAN+rVV10": 23.0, "r²SCAN": 23.8, "PBEsol": 24.3, "LDA": 23.0, "HSE06": 22.8}, "static_permittivity_11_22_33": {"r²SCAN+rVV10": [20.0, 24.3, 24.8], "r²SCAN": [20.5, 25.2, 25.5], "PBEsol": [21.2, 26.1, 25.6], "LDA": [20.1, 24.5, 24.3], "HSE06": [19.8, 24.1, 24.6]}, "mean_optical_permittivity": {"r²SCAN+rVV10": 4.83, "r²SCAN": 4.81, "PBEsol": 5.26, "LDA": 5.26, "HSE06": 4.49}, "e33_C_per_m2": {"r²SCAN+rVV10": -1.38, "r²SCAN": -1.21, "PBEsol": -1.28, "LDA": -1.48, "HSE06": -1.16}, "e31_C_per_m2": {"r²SCAN+rVV10": -1.29, "r²SCAN": -1.55, "PBEsol": -1.24, "LDA": -0.88, "HSE06": -1.61}, "e32_C_per_m2": {"r²SCAN+rVV10": -1.62, "r²SCAN": -1.6, "PBEsol": -1.53, "LDA": -1.51, "HSE06": -1.52}, "e15_C_per_m2": {"r²SCAN+rVV10": -0.19, "r²SCAN": -0.25, "PBEsol": -0.19, "LDA": -0.11, "HSE06": -0.26}, "e24_C_per_m2": {"r²SCAN+rVV10": 0.64, "r²SCAN": 0.64, "PBEsol": 0.68, "LDA": 0.72, "HSE06": 0.55}, "d33_pm_per_V": {"r²SCAN+rVV10": -2.2, "r²SCAN": -1.4, "PBEsol": -2.0, "LDA": -2.8, "HSE06": -1.3}, "d31_pm_per_V": {"r²SCAN+rVV10": -1.6, "r²SCAN": -2.9, "PBEsol": -1.7, "LDA": -0.1, "HSE06": -3.3}, "d32_pm_per_V": {"r²SCAN+rVV10": -2.9, "r²SCAN": -2.6, "PBEsol": -2.8, "LDA": -2.9, "HSE06": -2.3}, "d15_pm_per_V": {"r²SCAN+rVV10": -2.2, "r²SCAN": -3.1, "PBEsol": -2.4, "LDA": -1.3, "HSE06": -3.4}, "d24_pm_per_V": {"r²SCAN+rVV10": 7.3, "r²SCAN": 7.4, "PBEsol": 8.4, "LDA": 8.3, "HSE06": 6.2}, "d33f_pm_per_V": {"r²SCAN+rVV10": -3.6, "r²SCAN": -3.13, "PBEsol": -3.47, "LDA": -3.85, "HSE06": -2.92}, "C11_C22_C33_GPa": {"r²SCAN+rVV10": [378, 388, 384], "r²SCAN": [357, 387, 387], "PBEsol": [363, 373, 370], "LDA": [397, 391, 384], "HSE06": [354, 398, 397]}, "C23_C13_C12_GPa": {"r²SCAN+rVV10": [128, 118, 150], "r²SCAN": [128, 109, 140], "PBEsol": [127, 117, 147], "LDA": [135, 135, 166], "HSE06": [130, 106, 138]}, "C44_C55_C66_GPa": {"r²SCAN+rVV10": [88, 85, 120], "r²SCAN": [86, 80, 116], "PBEsol": [82, 80, 114], "LDA": [86, 88, 123], "HSE06": [89, 79, 116]}, "Hill_bulk_and_shear_moduli_GPa": {"r²SCAN+rVV10": [216, 107], "r²SCAN": [209, 104], "PBEsol": [209, 101], "LDA": [227, 107], "HSE06": [210, 106]}, "gap_eV": {"r²SCAN+rVV10": 3.97, "r²SCAN": 4.03, "PBEsol": 3.57, "LDA": 3.53, "HSE06": 5.17}, "lattice_constants_A": {"r²SCAN+rVV10": [5.253, 5.045, 5.084], "r²SCAN": [5.269, 5.056, 5.099], "PBEsol": [5.245, 5.039, 5.077], "LDA": [5.199, 5.001, 5.035], "HSE06": [5.259, 5.051, 5.092]}, "what_explains_them_in_r²SCAN+rVV10": {"volume_per_cation_site_A3": 33.68, "density_g_per_cm3": 7.989, "by_element": {"Ca": {"coordination": 5.9, "bond_A": 2.298, "bader_charge_e": 1.58, "mean_born_charge_e": 2.54, "shift_against_O_pm_per_MV_per_cm": 0.95, "shift_against_O_pm_per_percent_of_strain": -1.95}, "Hf": {"coordination": 6.7, "bond_A": 2.129, "bader_charge_e": 2.73, "mean_born_charge_e": 5.22, "shift_against_O_pm_per_MV_per_cm": 0.8, "shift_against_O_pm_per_percent_of_strain": -1.01}, "Zr": {"coordination": 6.6, "bond_A": 2.143, "bader_charge_e": 2.69, "mean_born_charge_e": 5.3, "shift_against_O_pm_per_MV_per_cm": 0.87, "shift_against_O_pm_per_percent_of_strain": -1.05}, "O": {"coordination": 3.4, "bond_A": 2.137, "bader_charge_e": -1.36, "mean_born_charge_e": -2.63}}, "largest_shear_stress_that_the_held_shape_leaves_GPa": 0.3, "anions'_mean_polar_shift_A": 0.275, "vacancies'_and_guest_anions'_sites": [{"what": "anion vacancy", "bonded_sites": ["Ca", "Hf", "Zr"], "nearest_dopant_A": 2.0}], "effective_polar_frequency_per_cm": 304, "ions'_part_of_the_permittivity_33": {"linear": 20.0, "between fields of ±1 MV/cm": 20.1}, "with_the_ions_clamped": {"e33_C_per_m2": 0.6, "C33_GPa": 430}, "ions'_part_of_e33_C_per_m2": {"linear": -1.98, "between strains of ±0.5%": -1.98}}}, "tetragonal (P4₂/nmc)": {"mean_static_permittivity": {"r²SCAN+rVV10": 56.0, "r²SCAN": 63.1, "PBEsol": 61.8, "LDA": 44.1, "HSE06": 59.1}, "static_permittivity's_principal_values": {"r²SCAN+rVV10": [19.5, 63.4, 84.9], "r²SCAN": [19.7, 76.2, 93.5], "PBEsol": [20.9, 68.8, 95.8], "LDA": [20.8, 51.1, 60.3], "HSE06": [19.9, 71.9, 85.6]}, "mean_optical_permittivity": {"r²SCAN+rVV10": 4.88, "r²SCAN": 4.85, "PBEsol": 5.32, "LDA": 5.35, "HSE06": 4.54}, "Hill_bulk_and_shear_moduli_GPa": {"r²SCAN+rVV10": [186, 67]}, "gap_eV": {"r²SCAN+rVV10": 4.49, "r²SCAN": 4.53, "PBEsol": 4.03, "LDA": 4.0, "HSE06": 5.67}, "lattice_constants_A": {"r²SCAN+rVV10": [5.177, 5.075, 5.076], "r²SCAN": [5.202, 5.087, 5.088], "PBEsol": [5.163, 5.068, 5.068], "LDA": [5.098, 5.026, 5.027], "HSE06": [5.185, 5.079, 5.078]}, "share_of_Hf_and_Zr_with_eight_bonds_of_those_that_vacancies_allow": {"r²SCAN+rVV10": 1.0, "r²SCAN": 0.96, "PBEsol": 1.0, "LDA": 1.0, "HSE06": 1.0}, "what_explains_them_in_r²SCAN+rVV10": {"volume_per_cation_site_A3": 33.34, "density_g_per_cm3": 8.07, "by_element": {"Ca": {"coordination": 6.7, "bond_A": 2.32, "bader_charge_e": 1.58, "mean_born_charge_e": 2.53, "shift_against_O_pm_per_MV_per_cm": 2.83}, "Hf": {"coordination": 6.5, "bond_A": 2.134, "bader_charge_e": 2.73, "mean_born_charge_e": 5.27, "shift_against_O_pm_per_MV_per_cm": 2.74}, "Zr": {"coordination": 6.7, "bond_A": 2.157, "bader_charge_e": 2.7, "mean_born_charge_e": 5.4, "shift_against_O_pm_per_MV_per_cm": 2.79}, "O": {"coordination": 3.4, "bond_A": 2.149, "bader_charge_e": -1.36, "mean_born_charge_e": -2.66}}, "largest_shear_stress_that_the_held_shape_leaves_GPa": 0.4, "anions'_mean_tetragonal_shift_along_a_b_c_A": [0.25, 0.01, 0.02], "vacancies'_and_guest_anions'_sites": [{"what": "anion vacancy", "bonded_sites": ["Ca", "Hf", "Hf", "Zr"], "nearest_dopant_A": 2.1}], "effective_polar_frequency_per_cm": 183, "ions'_part_of_the_permittivity_33": {"linear": 66.9, "between fields of ±1 MV/cm": 67.4}}}, "monoclinic (P2₁/c)": {"mean_static_permittivity": {"r²SCAN+rVV10": 18.3, "r²SCAN": 18.7, "PBEsol": 19.2, "LDA": 18.2, "HSE06": 18.0}, "static_permittivity's_principal_values": {"r²SCAN+rVV10": [15.2, 19.2, 20.5], "r²SCAN": [15.6, 19.6, 20.9], "PBEsol": [16.0, 20.1, 21.6], "LDA": [15.0, 19.1, 20.6], "HSE06": [15.3, 18.7, 20.0]}, "mean_optical_permittivity": {"r²SCAN+rVV10": 4.67, "r²SCAN": 4.64, "PBEsol": 5.06, "LDA": 5.07, "HSE06": 4.33}, "Hill_bulk_and_shear_moduli_GPa": {"r²SCAN+rVV10": [184, 94]}, "gap_eV": {"r²SCAN+rVV10": 4.19, "r²SCAN": 4.26, "PBEsol": 3.74, "LDA": 3.69, "HSE06": 5.4}, "lattice_constants_A": {"r²SCAN+rVV10": [5.292, 5.123, 5.209], "r²SCAN": [5.324, 5.147, 5.205], "PBEsol": [5.299, 5.127, 5.194], "LDA": [5.242, 5.08, 5.163], "HSE06": [5.321, 5.149, 5.191]}, "what_explains_them_in_r²SCAN+rVV10": {"angles_deg": [90.0, 90.0, 99.3], "volume_per_cation_site_A3": 34.85, "density_g_per_cm3": 7.721, "by_element": {"Ca": {"coordination": 5.9, "bond_A": 2.27, "bader_charge_e": 1.57, "mean_born_charge_e": 2.54, "shift_against_O_pm_per_MV_per_cm": 0.48}, "Hf": {"coordination": 6.7, "bond_A": 2.124, "bader_charge_e": 2.72, "mean_born_charge_e": 5.15, "shift_against_O_pm_per_MV_per_cm": 0.53}, "Zr": {"coordination": 6.6, "bond_A": 2.138, "bader_charge_e": 2.68, "mean_born_charge_e": 5.23, "shift_against_O_pm_per_MV_per_cm": 0.55}, "O": {"coordination": 3.4, "bond_A": 2.135, "bader_charge_e": -1.35, "mean_born_charge_e": -2.59}}, "vacancies'_and_guest_anions'_sites": [{"what": "anion vacancy", "bonded_sites": ["Ca", "Hf", "Zr"], "nearest_dopant_A": 2.1}], "effective_polar_frequency_per_cm": 345, "ions'_part_of_the_permittivity_33": {"linear": 14.5, "between fields of ±1 MV/cm": 14.5}}}}, "changes": {"from": "Hf0.5Zr0.5O2, stress-free", "the polar phase's mean static permittivity": {"r²SCAN+rVV10": 0.1, "r²SCAN": 0.2, "PBEsol": 0.1, "LDA": 0.3, "HSE06": 0.1, "methods_agree_on_the_sign": "too close to tell"}, "the polar phase's e33, in C/m²": {"r²SCAN+rVV10": 0.14, "r²SCAN": 0.16, "PBEsol": 0.16, "LDA": 0.13, "HSE06": 0.19, "methods_agree_on_the_sign": "yes"}, "the polar phase's d33 with its plane clamped, in pm/V": {"r²SCAN+rVV10": 0.28, "r²SCAN": 0.35, "PBEsol": 0.35, "LDA": 0.31, "HSE06": 0.4, "methods_agree_on_the_sign": "yes"}, "the tetragonal phase's mean static permittivity": {"r²SCAN+rVV10": -4.2, "r²SCAN": -14.2, "PBEsol": -1.6, "LDA": -2.1, "HSE06": -3.8, "methods_agree_on_the_sign": "yes"}, "the monoclinic phase's mean static permittivity": {"r²SCAN+rVV10": -0.2, "r²SCAN": -0.1, "PBEsol": -0.2, "LDA": -0.3, "HSE06": -0.1, "methods_agree_on_the_sign": "too close to tell"}}, "r²SCAN+rVV10_structure_of_the_polar_phase": {"cell_A": [[10.506, 0.0, 0.0], [0.0, 10.09, 0.0], [0.0, 0.0, 10.167]], "fractional_positions": {"Ca": "0.9884 0.9922 0.9944", "Hf": "0.9824 0.9900 0.5021; 0.0148 0.7596 0.2500; 0.9817 0.4949 0.5029; 0.0146 0.2589 0.7462; 0.7332 0.7593 0.5003; 0.7304 0.2567 0.5001; 0.5171 0.7579 0.7500; 0.5157 0.7593 0.2507; 0.4886 0.4949 0.9984; 0.4831 0.4920 0.4980; 0.5173 0.2587 0.7486; 0.2632 0.9878 0.2530; 0.2334 0.7579 0.0009; 0.2320 0.7587 0.5002; 0.2519 0.2625 0.9885", "Zr": "0.0140 0.7588 0.7522; 0.9857 0.4872 0.9981; 0.0090 0.2654 0.2674; 0.7668 0.9907 0.7494; 0.7678 0.9898 0.2495; 0.7372 0.7603 0.0019; 0.7646 0.4904 0.7512; 0.7647 0.4941 0.2488; 0.7337 0.2556 0.0012; 0.4831 0.9893 0.0009; 0.4827 0.9892 0.5015; 0.5148 0.2575 0.2506; 0.2626 0.9866 0.7546; 0.2656 0.4947 0.7460; 0.2647 0.4928 0.2458; 0.2355 0.2563 0.4984", "O": "0.8636 0.8506 0.8702; 0.8822 0.8536 0.6228; 0.8674 0.8554 0.3777; 0.8761 0.8432 0.1308; 0.9346 0.5853 0.8196; 0.8163 0.5909 0.5700; 0.9331 0.5897 0.3220; 0.8155 0.5841 0.0652; 0.8679 0.3504 0.8751; 0.8822 0.3551 0.6242; 0.8637 0.3567 0.3787; 0.8889 0.3540 0.1277; 0.9276 0.0928 0.7985; 0.8125 0.0866 0.5599; 0.9369 0.0880 0.3186; 0.8185 0.0989 0.0798; 0.6141 0.8939 0.8758; 0.6318 0.8917 0.6248; 0.6151 0.8924 0.3757; 0.6311 0.8959 0.1257; 0.6820 0.6586 0.8188; 0.5661 0.6585 0.5689; 0.6827 0.6606 0.3204; 0.5668 0.6597 0.0733; 0.6158 0.3945 0.8737; 0.6324 0.3930 0.6242; 0.6147 0.3943 0.3753; 0.6352 0.3931 0.1243; 0.6780 0.1579 0.8214; 0.5650 0.1581 0.5722; 0.6817 0.1599 0.3215; 0.5612 0.1590 0.0702; 0.3685 0.8526 0.8764; 0.3811 0.8534 0.6269; 0.3655 0.8530 0.3760; 0.3835 0.8554 0.1262; 0.4346 0.5911 0.8197; 0.3172 0.5905 0.5674; 0.4323 0.5890 0.3170; 0.3161 0.5856 0.0662; 0.3715 0.3584 0.8686; 0.3853 0.3546 0.6207; 0.3635 0.3568 0.3703; 0.3890 0.3574 0.1192; 0.4243 0.0964 0.8261; 0.3142 0.0893 0.5735; 0.4298 0.0894 0.3216; 0.3004 0.0896 0.0732; 0.1247 0.8825 0.8714; 0.1308 0.8949 0.6239; 0.1153 0.8934 0.3773; 0.1382 0.8840 0.1314; 0.1819 0.6535 0.8242; 0.0685 0.6582 0.5721; 0.1839 0.6583 0.3229; 0.0714 0.6471 0.0787; 0.1212 0.3908 0.8745; 0.1335 0.3927 0.6235; 0.1143 0.3989 0.3758; 0.1335 0.3558 0.1217; 0.1702 0.1507 0.8377; 0.0653 0.1615 0.5665; 0.1785 0.1576 0.3176"}}, "run_times": ["one phase's search with PET-MAD, and its r²SCAN+rVV10 relaxations in our DFT code, 3 runs (95 atoms): 472 to 673 s each on 4 vCPUs (AMD EPYC).", "one phase's search with PET-MAD, and its r²SCAN+rVV10 relaxations in our DFT code, 3 runs (95 atoms): 590 to 1,316 s each on 8 vCPUs (AMD EPYC).", "r²SCAN+rVV10 relaxations and responses to fields and strains, for 3 phases, in our DFT code (95 atoms): 4,160 s on 8 vCPUs (AMD EPYC).", "the phases relaxed again in r²SCAN, in our DFT code, with steps from PET-MAD (95 atoms): 165 s on 4 vCPUs (AMD EPYC).", "r²SCAN relaxations and responses to fields and strains, for 3 phases, in our DFT code (95 atoms): 2,234 s on 8 vCPUs (AMD EPYC).", "the phases relaxed again in PBEsol, in our DFT code, with steps from PET-MAD (95 atoms): 126 s on 4 vCPUs (AMD EPYC).", "PBEsol relaxations and responses to fields and strains, for 3 phases, in our DFT code (95 atoms): 1,758 s on 8 vCPUs (AMD EPYC).", "the phases relaxed again in LDA, in our DFT code, with steps from PET-MAD (95 atoms): 185 s on 4 vCPUs (AMD EPYC).", "LDA relaxations and responses to fields and strains, for 3 phases, in our DFT code (95 atoms): 1,491 s on 8 vCPUs (AMD EPYC).", "HSE06 relaxations and responses to fields and strains, for 3 phases, in our DFT code (95 atoms): 427 s on one H200."]}